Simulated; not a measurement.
{"formula": "PbAl2Si2O8", "space_group": "C2/c", "property": "dielectric response", "method": {"name": "r²SCAN perturbation theory, at 0 K", "program": "dft", "known_error": "In our tests of r²SCAN on salts of Pb or Bi, without spin–orbit coupling, the static permittivity was typically 17% from the measured one and up to 68% (12 crystals), and no electronic permittivity under 10 was compared with a measurement."}, "notes": ["The indices and the reflectance, at normal incidence, hold well below the gap and above the vibrations, and the polarisability is by Clausius and Mossotti's relation. A single permittivity is a mean over directions, and the single index and the reflectance follow from the mean electronic permittivity. The principal indices are listed lowest first, and the birefringence is their spread.", "Tensors have x along a and y in the plane of a and b, and a Born tensor is that of the atom at its site's listed position, with a row for each direction of the field. An element's sites are numbered in the structure's order.", "The listed frequencies are harmonic, at Γ and transverse, with each degenerate set given once. Stability away from Γ wasn't calculated.", "The remaining notes are on the crystal's structure and ground state.", "The gap in r²SCAN is typically 20 to 30% too narrow, by our tests.", "With spin–orbit coupling a gap in r²SCAN is usually too narrow, so it needn't be nearer the real one than the gap without."], "caution": "The crystal's structure or ground state is in some doubt; see the notes after the results.", "structure": {"cell": {"a": 13.255, "b": 13.115, "c": 8.39, "beta": 100.33}, "sites": [["Pb", "8f", 0.1738, 0.2421, 0.1927], ["Al", "8f", 0.077, 0.3696, 0.5223], ["Al", "8f", 0.1328, 0.0709, 0.8863], ["Si", "8f", 0.0737, 0.1365, 0.5096], ["Si", "8f", 0.1403, 0.4244, 0.9001], ["O", "8f", 0.051, 0.1308, 1.0037], ["O", "8f", 0.0567, 0.3709, 0.9946], ["O", "8f", 0.1009, 0.2491, 0.4446], ["O", "8f", 0.1154, 0.0596, 0.3861], ["O", "8f", 0.1263, 0.4541, 0.3972], ["O", "8f", 0.1278, 0.121, 0.6951], ["O", "8f", 0.1393, 0.3775, 0.7222], ["O", "8f", 0.2498, 0.3842, 0.0048]], "relaxed_in": "r²SCAN", "starting_structure": "a calculated one from the Materials Project"}, "values": {"static_permittivity": 9.84, "electronic_permittivity": 2.89, "ionic_permittivity": 6.95, "refractive_index": 1.7, "principal_refractive_indices": [1.692, 1.692, 1.713], "birefringence": 0.021, "reflectance_below_the_gap": 0.067, "electronic_polarisability_Å3_per_formula_unit": 16.5, "static_permittivity_tensor": [[11.3, 0, 0.59], [0, 8.83, 0], [0.59, 0, 9.38]], "electronic_permittivity_tensor": [[2.88, 0, -0.03], [0, 2.86, 0], [-0.03, 0, 2.92]], "born_charges_e": [{"site": "Pb", "mean": 3.08, "tensor": [[3.04, 0.06, -0.29], [0.01, 2.86, -0.06], [-0.26, -0.02, 3.36]]}, {"site": "Al1", "mean": 2.8, "tensor": [[2.86, 0.01, 0.09], [0.26, 2.78, -0.2], [0.12, 0.25, 2.76]]}, {"site": "Al2", "mean": 2.76, "tensor": [[2.53, 0.19, 0.03], [0.19, 2.91, 0.1], [-0.1, 0.02, 2.84]]}, {"site": "Si1", "mean": 3.18, "tensor": [[3.35, 0.18, -0.04], [-0.26, 2.91, 0.13], [0.07, -0.32, 3.27]]}, {"site": "Si2", "mean": 3.09, "tensor": [[2.94, -0.25, -0.13], [-0.23, 3.32, -0.12], [-0.21, 0.03, 3.02]]}, {"site": "O1", "mean": -1.92, "tensor": [[-2.67, -0.09, -0.21], [-0.11, -1.53, -0.45], [-0.09, -0.53, -1.57]]}, {"site": "O2", "mean": -1.89, "tensor": [[-2.45, -0.07, -0.01], [-0.03, -1.68, 0.48], [0.12, 0.53, -1.53]]}, {"site": "O3", "mean": -1.91, "tensor": [[-1.56, -0.15, 0.64], [-0.07, -2.11, 0.01], [0.63, 0.07, -2.04]]}, {"site": "O4", "mean": -1.77, "tensor": [[-1.36, 0.27, 0.3], [0.28, -2.4, -0.23], [0.31, -0.12, -1.56]]}, {"site": "O5", "mean": -1.76, "tensor": [[-1.3, -0.35, 0.19], [-0.32, -2.63, 0.23], [0.19, 0.09, -1.35]]}, {"site": "O6", "mean": -1.86, "tensor": [[-1.48, -0.21, -0.28], [-0.09, -1.32, 0.23], [-0.33, 0.29, -2.77]]}, {"site": "O7", "mean": -1.84, "tensor": [[-1.58, 0.32, -0.14], [0.24, -1.37, -0.19], [-0.25, -0.27, -2.57]]}, {"site": "O8", "mean": -1.97, "tensor": [[-2.3, 0.08, -0.16], [0.11, -1.74, 0.08], [-0.18, -0.01, -1.87]]}], "infrared_active_frequencies_cm-1": [28, 42, 67, 67, 74, 80, 96, 96, 116, 122, 130, 155, 157, 157, 173, 193, 203, 208, 211, 214, 233, 251, 266, 285, 289, 298, 316, 326, 334, 340, 354, 371, 374, 376, 379, 389, 410, 415, 434, 449, 451, 462, 466, 496, 511, 521, 540, 555, 590, 597, 617, 650, 666, 667, 683, 718, 720, 746, 754, 925, 929, 939, 941, 976, 995, 998, 1013, 1033, 1040, 1043, 1044, 1061, 1083, 1094, 1106], "permittivity_that_each_adds": [0.11, 0.01, 1.86, 0.04, 0.17, 0.79, 1.35, 0.17, 0.1, 0.0, 0.0, 0.12, 0.07, 0.0, 0.0, 0.01, 0.01, 0.04, 0.0, 0.01, 0.02, 0.0, 0.0, 0.09, 0.0, 0.06, 0.03, 0.01, 0.07, 0.01, 0.11, 0.14, 0.16, 0.01, 0.1, 0.0, 0.0, 0.0, 0.01, 0.02, 0.0, 0.05, 0.0, 0.05, 0.01, 0.08, 0.25, 0.01, 0.11, 0.03, 0.0, 0.01, 0.02, 0.03, 0.0, 0.02, 0.01, 0.02, 0.0, 0.15, 0.05, 0.03, 0.05, 0.01, 0.01, 0.0, 0.06, 0.03, 0.02, 0.01, 0.03, 0.02, 0.06, 0.01, 0.01], "other_optical_frequencies_cm-1": [33, 41, 43, 43, 62, 78, 80, 84, 95, 102, 121, 128, 129, 139, 149, 153, 162, 162, 185, 190, 213, 220, 233, 236, 241, 247, 250, 269, 290, 301, 316, 318, 342, 345, 350, 374, 378, 382, 399, 400, 422, 425, 451, 459, 466, 497, 504, 519, 528, 537, 562, 576, 610, 635, 670, 679, 684, 689, 716, 736, 752, 764, 920, 924, 950, 952, 974, 978, 997, 998, 1016, 1031, 1034, 1044, 1047, 1073, 1099, 1104], "highest_polar_longitudinal_frequency_cm-1": 1151}, "ground_state": {"method": "r²SCAN", "program": "dft", "energy_above_hull_meV_per_atom": 0, "magnetic_order": "none"}, "notes_on_the_results": {"notes": ["Of the 6.95 that the ions add to the mean permittivity, 1.86 comes from the vibration at 67 cm⁻¹ (kinetic energy 52% Pb and 28% O), 1.35 from that at 96 cm⁻¹ (48% Pb, 31% O and 12% Si) and 0.79 from that at 80 cm⁻¹ (44% O, 35% Pb and 11% Si). The lowest vibration that adds 0.1 or more is at 28 cm⁻¹ (75% Pb and 16% O), and adds 0.11. The polar vibrations' mean frequency, weighted by what each adds and taken over inverse squares, is 87 cm⁻¹.", "The lowest optical vibration's kinetic energy is 75% Pb and 16% O, and the highest one's 71% O and 27% Si.", "The structure's symmetry forbids piezoelectricity.", "The remaining notes are on the crystal's structure and ground state.", "The ground state's band edges weren't searched for again with spin–orbit coupling, so its gap with that may be too wide."]}, "run_times": {"this_property": ["r²SCAN DFPT Γ-point phonons, permittivity and Born charges with their ground state (52 atoms, 18 k-points, further k-points of its own for the field's response): 3.4 min on 16 vCPUs (Intel Xeon)."]}}